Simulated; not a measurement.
{"formula": "BaSb(PO4)2", "space_group": "P-3", "property": "magnetic ordering temperature, exchange couplings and magnons", "method": {"name": "r²SCAN fit to collinear orders' energies, with a classical Monte Carlo", "program": "The DFT code and UppASD 6.0.2", "known_error": "Our tests had too few crystals with such spins to give its error."}, "notes": ["These values belong to the calculated collinear order, which may well not be the real one, and another order would have others.", "The couplings are from the energies of collinear orders, with the relaxed crystal held. 6 runs were made, in cells of up to 24 atoms. The k-meshes have 54 to 75 points.", "They are fitted to E = −Σ J e·e over pairs of unit vectors, so a positive J favours parallel spins. There are 3 couplings, out to 9.4 Å, which take in those of longer bonds. The fit has no separate term for 2 bonds within that reach, the shortest at 8.57 Å, so their couplings are either missing or taken in by others. They have as many terms as there are energies, so nothing tests the fit.", "The Curie–Weiss temperature is much rougher than an ordering temperature, and can have the wrong sign where couplings compete.", "A coupling's neighbours are the number of such pairs that an atom of its first site has, on average.", "With the same couplings, quantum spins S would have mean-field and Curie–Weiss temperatures (S + 1)/S times as large as these classical ones.", "The values leave out spin–orbit coupling.", "The remaining notes are on the crystal's structure and ground state.", "r²SCAN can choose the wrong magnetic order, or give one to a crystal that really has none."], "caution": "Some of these results are doubtful; see the notes after them.", "values": {"neel_temperature_K": 4.1, "mean_field_temperature_K": 5.0, "curie_weiss_temperature_K": -0.65, "model_keeps_the_order": true, "magnon_bandwidth_meV": 3.1, "mean_spins_with_what_they_induce_μB": {"Sb": 1.0}, "chief_couplings": [{"pair": "Sb–Sb", "distance_Å": 4.95, "neighbours": 6, "spins": "parallel", "J_meV": 0.09}, {"pair": "Sb–Sb", "distance_Å": 7.96, "neighbours": 2, "spins": "opposed", "J_meV": -0.09}, {"pair": "Sb–Sb", "distance_Å": 9.37, "neighbours": 6, "spins": "opposed", "J_meV": -0.09}]}, "structure": {"cell": {"a": 4.948, "c": 7.962}, "sites": [["Ba", "1a", 0, 0, 0], ["Sb", "1b", 0, 0, 0.5], ["P", "2d", "1/3", "2/3", 0.2667], ["O", "2d", "1/3", "2/3", 0.0766], ["O", "6g", 0.0561, 0.3541, 0.3301]], "relaxed_in": "r²SCAN", "starting_structure": "a calculated one from the Alexandria database"}, "ground_state": {"method": "r²SCAN", "program": "dft", "energy_above_hull_meV_per_atom": 82, "magnetic_order": "antiferromagnetic", "kind_of_order_is_decided_in_this_method": false}, "notes_on_the_results": {"notes": ["No d or f shell in it has a moment of over 0.25 μB, so the model takes the atoms with the largest moments for its spins. Such moments needn't act as rigid spins, so its temperatures may be far off.", "All of one atom's couplings add up to: Sb +1.28 meV. In such a sum each counts as positive where it favours this order. In the model, parallel spins lie 0.72 meV per spin above this order, with the structure held.", "In the model this order is stable against every small turn, so no spiral, canting or other order lies lower.", "The order's stiffness depends on distant couplings, which stand in for all longer ones, so the Monte Carlo's figure is rough.", "The magnons are from linear spin-wave theory without anisotropy, and long waves travel at 1.7 km/s in the fastest direction and 0.95 in the slowest. But the long waves depend too much on distant couplings for that to be given as a value.", "The remaining notes are on the crystal's structure and ground state.", "The magnetic order is undecided, since the lowest states are too close to rank with confidence.", "The gap depends on the order: in r²SCAN and on the same k-points, another state, with a net moment of 1.0 μB per formula unit, has a gap that is 0.17 eV narrower.", "In r²SCAN, a gap as narrow as this crystal's is often half the real one, or less.", "By the formula's charges, its Sb has a partly filled s shell, so in the real crystal those ions may split into two valences, and have no moments. In our tests the lowest forms of BaBiO₃, SrBiO₃ and BiO₂ had two Bi sites and no moments."]}, "run_times": {"this_property": ["r²SCAN single point, 6 runs (24 atoms, spin-polarised): from 13 s to 21 s (both of those: 54 k-points) on 16 vCPUs, summing to 93 s.", "UppASD, classical Heisenberg Monte Carlo temperature scan with the model's ground state and spin waves (2 spins and 14 couplings per cell, supercells of some thousands of spins): 36 s on 16 vCPUs (AMD EPYC).", "Together these used 34 vCPU-minutes."]}}